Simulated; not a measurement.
{"formula": "Mn3Ir", "space_group": "Pm-3m", "property": "cell", "units": {"volume": "Å³ per atom", "a": "Å"}, "notes": ["A calculated cell leaves out zero-point and thermal expansion, unless its method names them.", "The starting structure is a calculated one from the Alexandria database, with 4 atoms in the primitive cell.", "Each ground state has the lowest of a few collinear magnetic orders, which needn't be the real crystal's.", "A method without structure_from relaxed the crystal itself. Its time sums all of its runs on this crystal, with any search of magnetic orders. A method with structure_from starts from that ground state, whose runs its time leaves out, and so does one with relaxed_again_from, which then relaxes the crystal by its own method. Runs on elements and free atoms, which many crystals share, are mostly left out too. Machines differ, so like runs' times can differ severalfold. K-points are counted before symmetry."], "calculated": {"learned potentials": [{"method": "MACE-MPA-0 (a learned potential that was trained on PBE), at its own relaxed structure and not DFT's", "program": "UPET 0.3.1; MACE 0.3.16; ASE 3.30", "calculation": "a look by learned potentials", "values": {"volume": 12.33}, "vCPU_hours": 0.19, "longest_run": "The learned potentials MACE-MPA-0, PET-MAD, PET-OMat and PET-OMATPES, relaxation in each (6 atoms): 39 s on 4 vCPUs (AMD EPYC)", "time_is_shared_with": ["PET-OMATPES", "PET-OMat"]}, {"method": "PET-OMat (a learned potential that was trained on PBE), at its own relaxed structure and not DFT's", "program": "UPET 0.3.1; MACE 0.3.16; ASE 3.30", "calculation": "a look by learned potentials", "values": {"volume": 12.62}, "vCPU_hours": 0.19, "longest_run": "The learned potentials MACE-MPA-0, PET-MAD, PET-OMat and PET-OMATPES, relaxation in each (6 atoms): 39 s on 4 vCPUs (AMD EPYC)", "time_is_shared_with": ["PET-OMATPES", "MACE-MPA-0"]}, {"method": "PET-OMATPES (a learned potential that was trained on r²SCAN), at its own relaxed structure and not DFT's", "program": "UPET 0.3.1; MACE 0.3.16; ASE 3.30", "calculation": "a look by learned potentials", "values": {"volume": 13.9}, "vCPU_hours": 0.19, "longest_run": "The learned potentials MACE-MPA-0, PET-MAD, PET-OMat and PET-OMATPES, relaxation in each (6 atoms): 39 s on 4 vCPUs (AMD EPYC)", "time_is_shared_with": ["PET-OMat", "MACE-MPA-0"]}], "the local density approximation": [{"method": "LDA", "program": "our DFT code", "values": {"volume": 11.33, "a": 3.566}, "magnetic_order": "ferrimagnetic", "vCPU_hours": 0.53, "longest_run": "Our DFT code, LDA single point (8 atoms, 432 k-points, spin-polarised, light settings): 67 s on 4 vCPUs (Intel Xeon)"}], "GGAs": [{"method": "AM05", "program": "VASP 6.6.1", "values": {"volume": 11.76, "a": 3.61}, "magnetic_order": "ferrimagnetic"}, {"method": "BLYP", "program": "our DFT code", "values": {"volume": 13.14, "a": 3.746}, "magnetic_order": "ferrimagnetic", "vCPU_hours": 0.53, "longest_run": "Our DFT code, BLYP relaxation (8 atoms, 384 k-points, spin-polarised, 9 steps): 47 s on 4 vCPUs (Intel Xeon)"}, {"method": "PBE", "program": "VASP 6.6.1", "values": {"volume": 12.53, "a": 3.687}, "magnetic_order": "ferrimagnetic"}, {"method": "PBE", "program": "our DFT code", "values": {"volume": 12.52, "a": 3.686}, "magnetic_order": "ferrimagnetic", "vCPU_hours": 0.64, "longest_run": "Our DFT code, PBE single point (8 atoms, 432 k-points, spin-polarised, light settings): 28 s on 4 vCPUs (Intel Xeon)"}, {"method": "PBEsol", "program": "our DFT code", "values": {"volume": 11.86, "a": 3.62}, "magnetic_order": "ferrimagnetic", "vCPU_hours": 0.68, "longest_run": "Our DFT code, PBEsol single point (8 atoms, 432 k-points, spin-polarised, light settings): 52 s on 4 vCPUs (Intel Xeon)"}, {"method": "PBEsol", "program": "VASP 6.6.1", "values": {"volume": 11.87, "a": 3.621}, "magnetic_order": "ferrimagnetic"}, {"method": "revPBE", "program": "our DFT code", "values": {"volume": 12.85, "a": 3.718}, "magnetic_order": "ferrimagnetic", "vCPU_hours": 0.52, "longest_run": "Our DFT code, revPBE single point with band energies (4 atoms, 3,888 k-points, bands at 370 k-points, spin-polarised): 32 s on 4 vCPUs (Intel Xeon)"}, {"method": "RPBE", "program": "our DFT code", "values": {"volume": 12.98, "a": 3.731}, "magnetic_order": "ferrimagnetic", "vCPU_hours": 0.5, "longest_run": "Our DFT code, RPBE relaxation (8 atoms, 384 k-points, spin-polarised, 9 steps): 28 s on 4 vCPUs (AMD EPYC)"}], "GGAs with dispersion forces": [{"method": "BEEF-vdW", "program": "VASP 6.6.1", "values": {"volume": 12.86, "a": 3.719}, "magnetic_order": "ferrimagnetic"}, {"method": "optB86b-vdW", "program": "VASP 6.6.1", "values": {"volume": 12.19, "a": 3.654}, "magnetic_order": "ferrimagnetic"}, {"method": "optB88-vdW", "program": "VASP 6.6.1", "values": {"volume": 12.45, "a": 3.679}, "magnetic_order": "ferrimagnetic"}, {"method": "PBE+D3", "program": "our DFT code", "values": {"volume": 12.14, "a": 3.648}, "magnetic_order": "ferrimagnetic", "vCPU_hours": 0.72, "longest_run": "Our DFT code, PBE+D3 single point (8 atoms, 432 k-points, spin-polarised, light settings): 59 s on 4 vCPUs (Intel Xeon)"}, {"method": "rev-vdW-DF2", "program": "VASP 6.6.1", "values": {"volume": 12.2, "a": 3.655}, "magnetic_order": "ferrimagnetic"}, {"method": "revPBE+D3", "program": "our DFT code", "values": {"volume": 12.1, "a": 3.644}, "magnetic_order": "ferrimagnetic", "vCPU_hours": 0.74, "longest_run": "Our DFT code, revPBE+D3 relaxation (4 atoms, 4,394 k-points, spin-polarised, 5 steps): 59 s on 4 vCPUs (Intel Xeon)"}, {"method": "rVV10", "program": "VASP 6.6.1", "values": {"volume": 12.65, "a": 3.699}, "magnetic_order": "ferrimagnetic"}, {"method": "vdW-DF-cx", "program": "VASP 6.6.1", "values": {"volume": 12.01, "a": 3.635}, "magnetic_order": "ferrimagnetic"}, {"method": "vdW-DF2", "program": "VASP 6.6.1", "values": {"volume": 13.47, "a": 3.777}, "magnetic_order": "ferrimagnetic"}, {"method": "vdW-DF3-opt2", "program": "VASP 6.6.1", "values": {"volume": 12.14, "a": 3.649}, "magnetic_order": "ferrimagnetic"}], "meta-GGAs": [{"method": "LAK", "program": "VASP 6.6.1", "values": {"volume": 15.06, "a": 3.92}, "magnetic_order": "antiferromagnetic"}, {"method": "MS2", "program": "VASP 6.6.1", "notes": ["In our tests on magnetic metals, MS2's runs in VASP on one structure settled in states up to 0.17 eV per atom apart."], "values": {"volume": 12.37, "a": 3.671}, "magnetic_order": "ferrimagnetic"}, {"method": "OFR2", "program": "VASP 6.6.1", "values": {"volume": 12.26, "a": 3.66}, "magnetic_order": "ferrimagnetic"}, {"method": "revTPSS", "program": "VASP 6.6.1", "values": {"volume": 12.16, "a": 3.65}, "magnetic_order": "ferrimagnetic"}, {"method": "r²SCAN", "program": "our DFT code", "values": {"volume": 13.9, "a": 3.817}, "magnetic_order": "ferrimagnetic", "vCPU_hours": 0.39, "longest_run": "Our DFT code, r²SCAN single point (8 atoms, 432 k-points, spin-polarised, light settings): 29 s on 4 vCPUs (Intel Xeon)"}, {"method": "r²SCAN", "program": "VASP 6.6.1", "values": {"volume": 13.94, "a": 3.821}, "magnetic_order": "ferrimagnetic"}, {"method": "r²SCAN", "program": "ABINIT 10.8.3", "values": {"volume": 13.97, "a": 3.823}, "magnetic_order": "ferrimagnetic"}, {"method": "r²SCAN+D3", "program": "our DFT code", "values": {"volume": 13.7, "a": 3.798}, "magnetic_order": "ferrimagnetic", "vCPU_hours": 0.38, "longest_run": "Our DFT code, r²SCAN+D3 single point (8 atoms, 432 k-points, spin-polarised, light settings): 20 s on 4 vCPUs (AMD EPYC)"}, {"method": "r²SCAN+D4", "program": "our DFT code", "values": {"volume": 13.76, "a": 3.804}, "magnetic_order": "ferrimagnetic", "vCPU_hours": 0.41, "longest_run": "Our DFT code, r²SCAN+D4 relaxation (4 atoms, 3,744 k-points, spin-polarised, 4 steps): 22 s on 16 vCPUs (AMD EPYC)"}, {"method": "r²SCAN+rVV10", "program": "our DFT code", "values": {"volume": 13.71, "a": 3.8}, "magnetic_order": "ferrimagnetic", "vCPU_hours": 0.5, "longest_run": "Our DFT code, r²SCAN+rVV10 relaxation (4 atoms, 3,744 k-points, spin-polarised, 5 steps): 30 s on 16 vCPUs (AMD EPYC)"}, {"method": "SCAN", "program": "VASP 6.6.1", "values": {"volume": 13.5}, "magnetic_order": "ferrimagnetic", "notes_on_the_results": {"notes": ["Its relaxed structure has space group P4/mmm."]}}], "hybrid functionals": [{"method": "B3LYP", "program": "our DFT code", "values": {"volume": 15.24}, "magnetic_order": "ferrimagnetic", "vCPU_hours": 7.6, "longest_run": "Our DFT code, B3LYP relaxation (4 atoms, 500 k-points, spin-polarised, 7 steps): 12 min on 16 vCPUs (AMD EPYC)", "notes_on_the_results": {"notes": ["Its relaxed structure has space group P4/mmm."]}}, {"method": "HSE06", "program": "our DFT code", "values": {"volume": 14.95}, "magnetic_order": "ferrimagnetic", "vCPU_hours": 5.1, "longest_run": "Our DFT code, HSE06 relaxation (4 atoms, 500 k-points, spin-polarised, 5 steps): 7.4 min on 16 vCPUs (AMD EPYC)", "notes_on_the_results": {"notes": ["Its relaxed structure has space group P4/mmm."]}}, {"method": "HSE06+D3", "program": "our DFT code", "values": {"volume": 14.38, "a": 3.86}, "magnetic_order": "ferrimagnetic", "vCPU_hours": 4.2, "longest_run": "Our DFT code, HSE06+D3 relaxation (4 atoms, 500 k-points, spin-polarised, 5 steps): 4.5 min on 16 vCPUs (Intel Xeon)"}, {"method": "HSEsol", "program": "our DFT code", "values": {"volume": 14.44, "a": 3.865}, "magnetic_order": "ferrimagnetic", "vCPU_hours": 5.3, "longest_run": "Our DFT code, HSEsol relaxation (4 atoms, 500 k-points, spin-polarised, 4 steps): 9.2 min on 16 vCPUs (AMD EPYC)"}, {"method": "PBE0", "program": "our DFT code", "values": {"volume": 14.95, "a": 3.911}, "magnetic_order": "ferrimagnetic", "vCPU_hours": 6.5, "longest_run": "Our DFT code, PBE0 relaxation (4 atoms, 500 k-points, spin-polarised, 4 steps): 7.0 min on 16 vCPUs (AMD EPYC)"}, {"method": "r²SCAN0", "program": "our DFT code", "values": {"volume": 15.12, "a": 3.925}, "magnetic_order": "ferrimagnetic", "vCPU_hours": 6.4, "longest_run": "Our DFT code, r²SCAN0 relaxation (4 atoms, 500 k-points, spin-polarised, 5 steps): 7.0 min on 16 vCPUs (AMD EPYC)"}, {"method": "r²SCANh", "program": "our DFT code", "values": {"volume": 14.55, "a": 3.876}, "magnetic_order": "ferrimagnetic", "vCPU_hours": 4.0, "longest_run": "Our DFT code, r²SCANh relaxation (4 atoms, 500 k-points, spin-polarised, 4 steps): 5.9 min on 16 vCPUs (AMD EPYC)"}]}, "without_a_value": [{"methods": ["PBE+U in our DFT code"], "why": "Our set-up doesn't run it: PBE+U's Hubbard U and elements' energies were fitted to oxides, and don't hold in an alloy."}, {"methods": ["r²SCAN-L in VASP"], "why": "Our set-up doesn't run it."}], "notes_on_the_results": {"notes_on_several_methods": [{"methods": ["LDA", "AM05", "BLYP", "PBE", "PBEsol", "revPBE", "RPBE", "BEEF-vdW", "optB86b-vdW", "optB88-vdW", "PBE+D3", "rev-vdW-DF2", "revPBE+D3", "rVV10", "vdW-DF-cx", "vdW-DF2", "vdW-DF3-opt2", "MS2", "OFR2", "revTPSS"], "note": "Its ground state is ferrimagnetic by opposed spins, unequal in size or number, on sites that are all alike in the starting structure."}]}}